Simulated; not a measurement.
{"formula": "Sr3La2Co4FeO15", "space_group": "P1", "property": "band gap", "method": {"name": "HSE06, without phonons or spin–orbit coupling", "program": "dft", "known_error": "In our tests HSE06 and r²SCAN disagreed on which magnets are half-metals, as on Co₂MnSi and Co₂FeSi, and we have no test of one spin's gap against measurement."}, "notes": ["HSE06 exaggerates a metal's splitting of the spins, and can make a half-metal of one that really has no such gap, or no moments.", "The calculation keeps the crystal's symmetry, so it could miss a gap that needs orbitals or charges to order, or atoms to pair.", "The remaining notes are on the crystal's structure and ground state.", "r²SCAN+U can choose the wrong magnetic order, or give one to a crystal that really has none.", "With a U, an order of the d orbitals can distort a crystal far more than it really does."], "caution": "The crystal's structure or ground state is in some doubt; see the notes after the results.", "values": {"band_gap_eV": 0.0, "gap_of_one_spin_eV": 2.24, "sizes_of_the_largest_moments_within_atomic_spheres_μB": {"Fe": 3.75, "Co": 2.75, "O": 0.18}}, "structure": {"cell": {"a": 5.432, "b": 5.44, "c": 11.483, "alpha": 103.05, "beta": 90.09, "gamma": 119.87}, "sites": [["Sr", "1a", 0, 0, 0], ["Sr", "1a", 0.1911, 0.3826, 0.595], ["Sr", "1a", 0.3908, 0.7922, 0.1946], ["La", "1a", 0.602, 0.1936, 0.7994], ["La", "1a", 0.7859, 0.5817, 0.3937], ["Co", "1a", 0.3022, 0.5932, 0.8991], ["Co", "1a", 0.4903, 0.9872, 0.4974], ["Co", "1a", 0.6925, 0.395, 0.0964], ["Co", "1a", 0.8987, 0.7889, 0.6949], ["Fe", "1a", 0.0919, 0.1876, 0.2953], ["O", "1a", 0.1255, 0.6742, 0.7901], ["O", "1a", 0.1298, 0.1881, 0.7974], ["O", "1a", 0.1617, 0.8666, 0.5884], ["O", "1a", 0.2876, 0.0669, 0.3923], ["O", "1a", 0.3174, 0.5912, 0.4002], ["O", "1a", 0.401, 0.2914, 0.1981], ["O", "1a", 0.4873, 0.5059, 0.9986], ["O", "1a", 0.4957, 0.0103, 0.9908], ["O", "1a", 0.6398, 0.7001, 0.8012], ["O", "1a", 0.6638, 0.3806, 0.5918], ["O", "1a", 0.6801, 0.9107, 0.608], ["O", "1a", 0.7987, 0.099, 0.4021], ["O", "1a", 0.8819, 0.7846, 0.1991], ["O", "1a", 0.8958, 0.3056, 0.2012], ["O", "1a", 0.9711, 0.4905, 0.9898]], "relaxed_in": "r²SCAN+U (U = 2.3 eV on Co and 2.5 eV on Fe)", "starting_structure": "a calculated one from the Materials Project"}, "ground_state": {"method": "r²SCAN+U", "program": "dft", "energy_above_hull_meV_per_atom": 25, "band_gap_eV": 0.0, "magnetic_order": "ferromagnetic", "kind_of_order_is_decided_in_this_method": false}, "notes_on_the_results": {"notes": ["The valence and conduction bands overlap, by at least 0.39 eV.", "It is a half-metal in HSE06: the minority spin has a gap of 2.24 eV, with the Fermi level about 1.0 eV above the gap's lower edge.", "In r²SCAN+U it is a half-metal too.", "The remaining notes are on the crystal's structure and ground state.", "The crystal's relaxation began in space group R3m with 25 atoms in the primitive cell, and didn't keep that symmetry.", "The crystal comes out as a metal with its U, which suits insulators: a U favours moments, and an order of charges or orbitals that would open a gap can be missed."]}, "run_times": {"this_property": ["HSE06 single point with band energies, 2 runs (25 atoms, 60 k-points, bands at 11 k-points, spin-polarised): 3.5 to 4.2 min each on 32 vCPUs (AMD EPYC).", "PBEsol+U single point, 6 runs (25 atoms, 12 k-points, spin-polarised): 25 to 66 s each on 4 vCPUs (AMD EPYC), summing to 3.8 min.", "PBEsol+U search for the lowest filling of the orbitals (25 atoms, 12 k-points, spin-polarised, light settings): 14 min on 4 vCPUs (AMD EPYC).", "Together these used 5.3 vCPU-hours."]}}